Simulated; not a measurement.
{"formula": "InVF2", "space_group": "R-3m", "property": "relaxed structure and formation energy", "method": {"name": "r²SCAN+U+rVV10 (U = 1 eV on V)", "program": "dft", "known_error": "On oxides and halides with a U in our tests, it missed measured formation enthalpies by 0.03 eV per atom and volumes by 2% on average; but in 131 F-rich crystals, r²SCAN+rVV10, mostly without a U, made every volume smaller than the measured one, by 6% on average. Its competing phases and elements may have used one too. Put on one zero, their energies agreed within 0.13 meV per atom in nine of ten, but about one magnetic run in fifty ended in another state."}, "notes": ["A learned potential took the relaxation's first steps, and DFT finished it. No distortion of lower symmetry was looked for, except any that an order of spins or orbitals brings, so the crystal may be unstable against one.", "The hull is built from a list of measured and predicted phases of these elements, in the same method. Most of those were relaxed by a learned potential and then loosely by DFT, which in a few left the potential's cell as it was.", "The energies of the metals with a U, and of O₂, F₂ and Cl₂, each have a shift that is fitted to measured formation enthalpies.", "In our tests on fluorides of Cr and Co, the method favoured the metal's higher valence by about 0.2 eV per metal atom, which bears on the energy above the hull.", "The states at the Fermi level are averaged over about 0.1 eV.", "The formation energy is relative to fcc In, V's fitted energy and F₂'s fitted energy.", "Our list of phases has no other structure of this formula, so none was compared.", "r²SCAN+U+rVV10 can choose the wrong magnetic order, or give one to a crystal that really has none."], "caution": "Some of these results are doubtful; see the notes after them.", "structure": {"cell": {"a": 3.198, "c": 24.943}, "sites": [["In", "3a", 0, 0, 0], ["V", "3b", 0, 0, 0.5], ["F", "6c", 0, 0, 0.1276]], "relaxed_in": "r²SCAN+U+rVV10 (U = 1 eV on V)", "before_relaxation": {"source": "a calculated one from the Alexandria database", "space_group": "R-3m", "cell": {"a": 3.304, "c": 27.057}, "sites": [["In", "3a", 0, 0, 0], ["V", "3b", 0, 0, 0.5], ["F", "6c", 0, 0, 0.1311]]}}, "values": {"formation_energy_eV_per_atom": -2.034, "energy_above_hull_meV_per_atom": 211, "band_gap_eV": 0.0, "states_at_fermi_level_per_eV_per_atom": 0.16, "unenhanced_sommerfeld_coefficient_mJ_per_K2_per_mol_of_atoms": 0.39, "density_g_per_cm3": 4.59, "volume_Å3_per_atom": 18.41, "magnetic_order": "antiferromagnetic", "kind_of_order_is_decided_in_this_method": true, "net_moment_μB_per_formula_unit": 0.0, "dimensions_of_bonding": 3, "is_polar": false, "nearest_neighbours_Å": {"V–F": 2.09, "In–F": 3.18}, "neighbours": {"In": "2 F at 3.18 Å and 6 In at 3.20 Å", "V": "6 F at 2.09 Å [VF₆ octahedron, angles 80 to 100°]", "F": "3 V at 2.09 Å and 1 In at 3.18 Å"}, "shortest_distances_of_other_pairs_Å": {"V–V": 3.2}, "lowest_mixture_of_other_formulas": [{"formula": "VF2", "space_group": "P4_2/mnm", "share_of_atoms": 0.75, "formation_energy_eV_per_atom": -2.994, "structure_is_from": "the Materials Project"}, {"formula": "In", "share_of_atoms": 0.25}], "energy_above_that_mixture_meV_per_atom": 211}, "notes_on_the_results": {"notes": ["Through its 6 F, V shares edges with 6 V. That count leaves out In.", "The crystal's strongest bonds, judged by their lengths, formed layers before its relaxation, and now form a three-dimensional network. A bond that joins them, In–F, has shortened from 3.55 to 3.18 Å.", "In its magnetic order, a distortion strains the crystal by up to 1.1%, which is averaged out in the structure that is given.", "Occupations of the d shells' natural orbitals, out of 1 for each spin, with U = 1 eV on V: V, majority 1.00, 0.99 × 2, 0.11 × 2 and minority 0.10 × 2, 0.04, 0.03 × 2.", "The electrons with a U may settle in several states, and this is the lowest that a search found in this cell.", "The crystal comes out as a metal with its U, which suits insulators: a U favours moments, and an order of charges or orbitals that would open a gap can be missed."]}, "run_times": {"relaxation_and_ground_state": ["The learned potential PET-OMat, first guess at the structure, which DFT may not use (4 atoms): 13 s on 4 vCPUs (AMD EPYC).", "r²SCAN+U+rVV10 single point, 12 runs: from 7 s (4 atoms, 121 k-points, spin-polarised) to 15 s (4 atoms, 1,600 k-points, spin-polarised, light settings) on 4 vCPUs (AMD EPYC), summing to 1.9 min.", "r²SCAN+U+rVV10 single point, 8 runs (spin-polarised, light settings): from 6 s (8 atoms, 200 k-points) to 40 s (16 atoms, 400 k-points) on 16 vCPUs (AMD EPYC), summing to 1.8 min.", "r²SCAN+U+rVV10 search for the lowest filling of the orbitals, 2 runs (spin-polarised, light settings): 13 s (8 atoms, 25 k-points) and 35 s (4 atoms, 49 k-points) on 4 vCPUs (AMD EPYC).", "r²SCAN+U+rVV10 relaxation, 8 runs (spin-polarised): from 12 s (4 atoms, 675 k-points, 6 steps) to 1.8 min (8 atoms, 1,728 k-points, 7 steps) on 16 vCPUs (AMD EPYC), summing to 4.4 min.", "r²SCAN+U+rVV10 single point with band energies (8 atoms, 1,728 k-points, bands at 409 k-points, spin-polarised): 47 s on 16 vCPUs (AMD EPYC).", "Together these used 2.1 vCPU-hours."]}}